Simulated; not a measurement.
{"formula": "Y4MgAuZn2", "space_group": "R-3m", "property": "optical response and colour of a metal", "method": {"name": "r²SCAN", "program": "dft", "known_error": "In our tests on 21 metals, its reflectance near 633 nm missed the measured one by 4 percentage points in the median, but by 19 to 28 in copper, TiN and AuAl₂, and in an earlier test by 38 in VN."}, "notes": ["The spectrum is that of independent particles, without local fields or spin–orbit coupling. The free electrons' damping isn't calculated, but taken as 0.1 eV. The transitions between bands are smeared by 0.1 eV, and their lifetimes, which would smooth peaks and dips, are left out.", "A reflectance is a flat surface's at normal incidence, and the colour is that of its mirror reflection in daylight. They and ε are means over polarisations. The film is free-standing and has that mean ε, and the sunlight is AM1.5G. The sphere is far smaller than the wavelength, and a value for a range is a mean over photon energy. The dip is the lowest clear local minimum from 390 to 750 nm, and its place is only rough.", "The lowest plasmon is taken as the first energy at which ε₁ rises through zero with an ε₂ under 2, or under 5 if that zero is sharp. The strongest peak of energy loss can lie far higher. Over 8 eV ε₁ often grazes zero, so the plasmon can be many eV wide, and another zero could have counted. Its energy hasn't been tested against measurement."], "values": {"unscreened_plasma_energy_of_free_electrons_eV": 3.38, "polarisation_of_plasmon_and_onset": "none, as they are those of the mean ε", "lowest_plasmon_eV": 12.19, "interband_onset_eV": null, "reflectance_percent": {"450 nm": 52, "550 nm": 51, "633 nm": 49, "650 nm": 49}, "permittivity_at_633_nm": {"ε1": 2.1, "ε2": 17}, "dip_in_reflectance": {"wavelength_nm": 670, "reflectance_percent": 48}, "interband_ε2": {"0.5 eV": 60, "0.75 eV": 29, "1 eV": 21, "1.25 eV": 19, "1.5 eV": 18, "2 eV": 17, "3 eV": 9.6, "5 eV": 4.5}, "colour_CIELAB": {"L*": 77, "a*": -1, "b*": -1, "C*": 1}, "sunlight_absorbed_by_an_opaque_piece_percent": 46, "daylight_through_a_10_nm_film_percent": 27, "width_of_hyperbolic_range_eV": 0.0, "absorption_of_a_small_sphere_in_water_um2_per_um3": {"400 to 700 nm": 19, "700 to 1350 nm": 7.4}, "mean_interband_ε2_from_800_to_2500_nm": 26}, "structure": {"cell": {"a": 5.124, "c": 25.124}, "sites": [["Y", "6c", 0, 0, 0.1297], ["Y", "6c", 0, 0, 0.3816], ["Mg", "3a", 0, 0, 0], ["Au", "3b", 0, 0, 0.5], ["Zn", "6c", 0, 0, 0.2605]], "relaxed_in": "r²SCAN", "starting_structure": "a calculated one from the Alexandria database"}, "ground_state": {"method": "r²SCAN", "program": "dft", "energy_above_hull_meV_per_atom": 26, "magnetic_order": "none"}, "notes_on_the_results": {"notes": ["The mean ε₁ first rises through zero at 1.38 eV, but with an ε₂ of 18 that is too damped to count as a plasmon. The lowest zero that is sharp, or has little loss, is the plasmon at 12.19 eV.", "Up to 8 eV, the mean ε₂ of the transitions between bands has a local peak of 6.2 at 5.7 eV. It is already over 1 at 0.3 eV, the lowest energy that is looked at, so no onset is given. A clear window, in which it stays under 1 just above the plasmon, is looked for only where the plasmon lies under 5 eV.", "Between 0.5 and 5 eV, a small sphere of it in water absorbs with its most prominent peak at 4.52 eV, where its cross-section for each volume is 87 μm² per μm³ and ε is −2.3 + 5.1i for the polarisation that absorbs most. The sphere's plasmon needs ε₁ near −3.5 and a small ε₂.", "From 1.35 eV to 1.73 eV, ε₁ is negative for one polarisation and positive for another, and that is the widest of several such stretches. But to count as hyperbolic it has to be larger in size than ε₂ in both, and no such range is 0.05 eV wide. Within that stretch it comes nearest at 1.40 eV, where ε is 0.48 + 18i across c and −0.56 + 19i along c."]}, "run_times": {"this_property": ["r²SCAN single point with independent-particle optics (8 atoms, 392 k-points, 123 bands, k·p interpolation between the k-points): 74 s on 4 vCPUs (AMD EPYC)."]}}